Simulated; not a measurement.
{"formula": "Mo2FeNi", "space_group": "P4/mmm", "property": "relaxed structure and formation energy", "method": {"name": "r²SCAN", "program": "dft", "known_error": "On magnetic metals in our tests, it missed measured formation enthalpies by 0.08 eV per atom and volumes by 2% on average. Its competing phases and elements may have used any of our builds. Put on one zero, their energies agreed within 0.13 meV per atom in nine of ten, but about one magnetic run in fifty ended in another state."}, "notes": ["A learned potential took the relaxation's first steps, and DFT finished it. No distortion of lower symmetry was looked for, except any that an order of spins or orbitals brings, so the crystal may be unstable against one.", "The hull is built from a list of measured and predicted phases of these elements, in the same method. Most of those were relaxed by a learned potential and then loosely by DFT, which in a few left the potential's cell as it was.", "In our tests the cohesive energies of 22 transition metals missed by 0.4 eV per atom on average, and a compound carries its elements' errors in proportion.", "The states at the Fermi level are averaged over about 0.1 eV.", "The formation energy is relative to bcc Mo, ferromagnetic bcc Fe and ferromagnetic fcc Ni.", "Our list of phases has no other structure of this formula, so none was compared.", "r²SCAN puts the magnetic metals Cr, Fe and Co too low in energy beside many of their compounds, so one that has been made can seem unstable, most of all where that element is among its competing phases. In our tests, the formation energies of CoSb, Co₂P, Zr₂Co, HfCo₂, FeGe, FeSi and Cr₃Si lay about 0.1 to 0.2 eV per atom above measured ones, but those of Pt's alloys with Cr or Fe (CrPt₃, FePt, FePt₃ and Fe₃Pt) lay about as far below.", "r²SCAN can give a metal moments that are too large, or that the real one lacks, and can choose the wrong order."], "caution": "Some of these results are doubtful; see the notes after them.", "values": {"formation_energy_eV_per_atom": 0.145, "energy_above_hull_meV_per_atom": 197, "cohesive_energy_eV_per_atom": 5.0, "band_gap_eV": 0.0, "states_at_fermi_level_per_eV_per_atom": 0.71, "unenhanced_sommerfeld_coefficient_mJ_per_K2_per_mol_of_atoms": 1.68, "density_g_per_cm3": 9.62, "volume_Å3_per_atom": 13.22, "magnetic_order": "ferrimagnetic", "kind_of_order_is_decided_in_this_method": false, "net_moment_μB_per_formula_unit": 1.35, "dimensions_of_bonding": 3, "is_polar": false, "nearest_neighbours_Å": {"Fe–Ni": 2.65, "Mo–Mo": 2.65}, "neighbours": {"Mo": "4 Mo at 2.65 Å, 4 Fe at 2.66 Å and 4 Ni at 2.66 Å [cuboctahedron]", "Fe": "4 Ni at 2.65 Å and 8 Mo at 2.66 Å [cuboctahedron]", "Ni": "4 Fe at 2.65 Å and 8 Mo at 2.66 Å [cuboctahedron]"}, "shortest_distances_of_other_pairs_Å": {"Fe–Fe": 3.75, "Ni–Ni": 3.75}, "lowest_mixture_of_other_formulas": [{"formula": "FeNi", "space_group": "P4/mmm", "share_of_atoms": 0.5, "formation_energy_eV_per_atom": -0.105, "structure_is_from": "the Materials Project"}, {"formula": "Mo", "share_of_atoms": 0.5}], "energy_above_that_mixture_meV_per_atom": 197}, "structure": {"cell": {"a": 3.745, "c": 3.771}, "sites": [["Mo", "2e", 0, 0.5, 0.5], ["Fe", "1a", 0, 0, 0], ["Ni", "1c", 0.5, 0.5, 0]], "relaxed_in": "r²SCAN", "before_relaxation": {"source": "a calculated one from the Alexandria database", "space_group": "P4/mmm", "cell": {"a": 3.764, "c": 3.715}, "sites": [["Mo", "2e", 0, 0.5, 0.5], ["Fe", "1a", 0, 0, 0], ["Ni", "1c", 0.5, 0.5, 0]]}}, "notes_on_the_results": {"notes": ["The magnetic order is undecided, since the lowest states are too close to rank with confidence."]}, "run_times": {"relaxation_and_ground_state": ["The learned potential PET-OMat, first guess at the structure, which DFT may not use (4 atoms): 7 s on 4 vCPUs (AMD EPYC).", "r²SCAN single point, 4 runs (4 atoms, spin-polarised): from 14 s (180 k-points) to 27 s (588 k-points, light settings) on 4 vCPUs (Intel Xeon), summing to 75 s.", "r²SCAN relaxation (4 atoms, 686 k-points, spin-polarised, 6 steps): 17 s on 4 vCPUs (Intel Xeon).", "r²SCAN relaxation, 3 runs (spin-polarised): from 13 s (8 atoms, 384 k-points, 9 steps) to 22 s (4 atoms, 3,888 k-points, 6 steps) on 16 vCPUs, summing to 51 s.", "r²SCAN single point, 17 runs: from 6 s (4 atoms, 588 k-points, spin-polarised, light settings) to 33 s (16 atoms, 196 k-points, spin-polarised, light settings) on 4 vCPUs (Intel Xeon), summing to 4.4 min.", "r²SCAN single point (16 atoms, 180 k-points, spin-polarised, light settings): 10 s on 16 vCPUs (AMD EPYC).", "r²SCAN single point with band energies (4 atoms, 3,888 k-points, bands at 356 k-points, spin-polarised): 13 s on 16 vCPUs (Intel Xeon).", "Together these used 44 vCPU-minutes."]}}